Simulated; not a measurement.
{"formula": "CsMoO3(IO3)", "space_group": "Pna2_1", "property": "band gap", "method": {"name": "HSE06, without phonons or spin–orbit coupling, but for the values that name the coupling", "program": "dft", "known_error": "In our tests on 25 oxides of early transition metals to which it gave 2 to 4 eV, HSE06 missed the measured gap, mostly an edge of absorption, by 0.4 eV on average, and was usually too wide."}, "notes": ["The change that spin–orbit coupling makes to the gap is from HSE06 made self-consistent with it."], "values": {"band_gap_eV": 3.79, "gap_type": "direct", "valence_top_at": "Γ", "conduction_bottom_at": "Γ", "least_direct_gap_eV": 3.79, "band_gap_with_spin_orbit_eV": 3.79, "least_direct_gap_with_spin_orbit_eV": 3.79}, "measured": ["Measured: band gap 3.1 eV (approximate)."], "structure": {"cell": {"a": 7.926, "b": 10.492, "c": 7.44}, "sites": [["Cs", "4a", 0.0151, 0.1225, 0], ["Mo", "4a", 0.0063, 0.4718, 0.2302], ["I", "4a", 0.2255, 0.7393, 0.0571], ["O", "4a", 0.0569, 0.51, 0.9683], ["O", "4a", 0.0727, 0.1582, 0.5457], ["O", "4a", 0.1385, 0.6425, 0.671], ["O", "4a", 0.1399, 0.6546, 0.2544], ["O", "4a", 0.1896, 0.3862, 0.2619], ["O", "4a", 0.2165, 0.3835, 0.6767]], "relaxed_in": "r²SCAN", "starting_structure": "a measured one from the Crystallography Open Database"}, "ground_state": {"method": "r²SCAN", "program": "dft", "energy_above_hull_meV_per_atom": 0, "band_gap_eV": 2.86, "band_gap_with_spin_orbit_eV": 2.86, "magnetic_order": "none"}, "run_times": {"this_property": ["HSE06 single point with band energies (36 atoms, 3×3×3 k-mesh, bands at 7 k-points): 50 s on 32 vCPUs (AMD EPYC).", "HSE06 single point (36 atoms, 8 k-points): 31 s on 16 vCPUs (AMD EPYC).", "HSE06+SOC single point (36 atoms, 8 k-points): 2.1 min on 32 vCPUs (AMD EPYC).", "Together these used 1.7 vCPU-hours."]}}